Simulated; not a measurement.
{"material": "amorphous Si₆₈Mg₂₆B₆ oxynitride with 45% N", "nominal_atomic_percent": {"B": 2.5, "Mg": 10.85, "N": 26.22, "O": 32.04, "Si": 28.38}, "how_its_cells_were_made": "The learned potential PET-MAD-S 1.6 cooled 6 melts of about 101 atoms (starting temperature 3900 to 4300 K) at 110 to 120 K/ps, with its pressure corrected to DFT's, to 45% of their starting temperature, and then to 300 K in a few ps. VASP, in r²SCAN+rVV10 without spin, then relaxed each glass's atoms and volume at 0 K. Springs kept the hot anions from pairing. So fast a quench leaves more disorder than a real glass has, and the composition may really crystallise or unmix.", "caution": "Some of these results are doubtful; see the notes after them.", "cells": 6, "density": {"method": "The volume that VASP's r²SCAN+rVV10 gave after the learned potential's quench.", "known_error": "It was 4% from the measured density (root mean square) in 45 oxide glasses and dense films.", "g_per_cm3": 2.7}, "thermal_conductivity": {"method": "Calculated by the harmonic theory of Allen and Feldman, in r²SCAN+rVV10 without spin, by our plane-wave PAW DFT code. That relaxed each cell's atoms again at its volume, to 0.003 eV/Å, and found its force constants by perturbation theory, at 500 eV and Γ. They were interpolated to 4×4×4 wavevectors, with the long-ranged forces of the Born charges. A mode's diffusivity sums its couplings to the others by the heat flux, and we gave that sum's delta function a Gaussian's standard deviation of 1.5 to 1.6 meV, which is four spacings of the lower half of the modes. The modes have Bose–Einstein statistics, and the structure is frozen at every temperature. Anharmonicity, the long free paths of sound waves, any electrons' heat and a film's interfaces are left out.", "known_error": "It usually reads low, and it failed its check on films. For about 55 bulk oxide glasses at room temperature, it gave a median 0.8 of the measured value, and 0.65 to 1.1 for eight in ten. About a quarter of those were measured as diffusivities, which we multiplied by our own heat capacities. For 19 oxide and nitride films the median was 0.8 too, but that range was 0.5 to 1.6, and it predicted the changes between one laboratory's films no better than assuming none. In–Zn and In–Ga–Zn oxides read 0.45 to 0.75, and no oxide of Hf or Zr could be checked. Other temperatures are nearly unchecked, and the cold values can be much lower still, as Si₃N₄'s was at 100 K.", "numerical_tests": "In tests on three to fourteen oxide cells each, other k-points, a higher cutoff or HSE06 moved the value at 300 K by under 2%. Twice the atoms moved Al₂O₃'s by 2%, and SiO₂'s by −1 ± 8%. VASP's force constants, with our own sum, agreed within 3% in two cells.", "at_300_k_w_per_m_k": 1.07, "its_standard_error_over_the_cells": 0.02, "by_cell_at_300_k_w_per_m_k": {"1": 1.08, "2": 1.15, "3": 0.996, "4": 1.09, "5": 1.03, "6": 1.1}, "thermal_diffusivity_at_300_k_mm2_per_s": 0.523, "by_temperature_w_per_m_k": {"100 K": 0.459, "150 K": 0.691, "200 K": 0.86, "250 K": 0.982, "300 K": 1.07, "400 K": 1.19, "500 K": 1.27, "600 K": 1.32}}, "minimum_thermal_conductivity": {"method": "Cahill and Pohl's formula, for comparison, with the speeds of sound from Voigt's averages of VASP's r²SCAN+rVV10 elastic constants. For those a learned potential proposed how the ions follow a strain.", "known_error": "For about 75 oxides and nitrides, the value at 300 K was a median 1.0 times the measured one, and 0.7 to 1.6 for eight in ten. Such cells' Young's moduli average about a fifth under the measured ones, so the speeds are probably a tenth low.", "longitudinal_and_transverse_speeds_km_per_s": [7.64, 4.36], "at_300_k_w_per_m_k": 1.3, "at_high_temperature_w_per_m_k": 1.7}, "thermodynamics": {"method": "Our harmonic sums over the same r²SCAN+rVV10 modes of our DFT code, at constant volume.", "known_error": "They weren't checked against measurements. They leave out anharmonicity, expansion, the glass transition and the configurational entropy.", "heat_capacity_j_per_g_k": {"100 K": 0.234, "150 K": 0.398, "200 K": 0.54, "250 K": 0.66, "300 K": 0.759, "400 K": 0.906, "500 K": 1.0, "600 K": 1.07}, "vibrational_entropy_at_300_k_j_per_k_and_mole_of_atoms": 12.8, "zero_point_energy_mev_per_atom": 102.0}, "vibrations": {"method": "Our sums over the same harmonic r²SCAN+rVV10 modes and Allen–Feldman diffusivities of our DFT code, with the cells pooled. A participation ratio is 1 where all atoms share a mode's energy equally.", "known_error": "They weren't checked against measurements. In four cells of various glasses, VASP's wavenumbers agreed within about 5 cm⁻¹ (root mean square). So small a cell describes the lowest band poorly, and overstates a localised mode's participation ratio.", "columns": ["per cent of the modes", "their mean diffusivity in mm²/s", "per cent of the conductivity at 300 K", "their mean participation ratio at Γ", "per cent of the infrared intensity at Γ, by the Born charges of every cell"], "by_wavenumber_per_cm": {"0 to 100": [2.9, 1.191, 10.8, 0.3, 0.3], "100 to 200": [11.1, 0.73, 24.7, 0.41, 1.5], "200 to 300": [13.1, 0.61, 22.6, 0.42, 2.2], "300 to 400": [13.2, 0.536, 18.0, 0.48, 4.3], "400 to 500": [12.1, 0.418, 11.2, 0.46, 8.1], "500 to 600": [8.7, 0.326, 5.3, 0.39, 7.2], "600 to 700": [6.9, 0.242, 2.5, 0.3, 5.2], "700 to 800": [7.1, 0.211, 1.8, 0.27, 9.3], "800 to 900": [6.8, 0.192, 1.2, 0.2, 17.9], "900 to 1000": [6.4, 0.199, 0.9, 0.17, 17.2], "1000 to 1100": [5.6, 0.197, 0.6, 0.15, 11.2], "1100 to 1200": [3.9, 0.188, 0.3, 0.1, 8.4], "1200 to 1300": [1.5, 0.124, 0.1, 0.04, 3.7], "1300 to 1400": [0.4, 0.102, 0.0, 0.03, 1.2], "1400 to 1500": [0.2, 0.039, 0.0, 0.03, 0.7], "1500 to 1600": [0.1, 0.03, 0.0, 0.02, 0.2], "1800 to 1900": [0.2, 0.07, 0.0, 0.02, 1.2]}}, "dielectric_response": {"method": "Perturbation theory in r²SCAN+rVV10 by our DFT code, on a shifted 2×2×2 mesh, with the ions' part from the harmonic modes at Γ. One soft mode can dominate that part in a cell, so these are medians over every cell.", "known_error": "These weren't themselves checked against measurements. In 356 oxide cells both constants were a median 2% above those of a method in VASP, whose static constant erred by about 25% against measured oxides. That one was 1.6 to 1.8 times too high for five of nine films with much La or Zr, and only 0.4 to 0.6 of the four highest measured constants, those of Nb₂O₅, SrTa₂O₆, LaLuO₃ and a bismuth borate.", "electronic_dielectric_constant": 3.06, "static_dielectric_constant": 7.7, "mean_born_charges_e": {"B": 1.95, "Mg": 2.07, "N": -2.17, "O": -1.84, "Si": 3.13}}, "notes_on_the_results": {"caution": ["In these cells, as last relaxed in r²SCAN+rVV10 by our DFT code, boron has only two neighbours within 2 Å at 3 of 15 sites. The learned potential's fast quench often leaves such atoms, which a real glass needn't have. In r²SCAN+rVV10, cells with them typically have a harmonic mode at 1,800 to 2,100 cm⁻¹, which cells without them lack."]}, "run_times": ["r²SCAN+rVV10 relaxation, perturbation theory with a field and Allen–Feldman sums in our DFT code, 6 runs (98 to 103 atoms): 356 to 433 s each on 16 vCPUs (AMD EPYC)."]}